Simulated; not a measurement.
{"formula": "C22H20Ag2F6N4O6S2", "space_group": "P-1", "property": "effective masses", "method": {"name": "r²SCAN+rVV10 without spin–orbit coupling or phonons, as the bare bands' conductivity masses, averaged over each edge's carriers at 300 K", "program": "The DFT code and BoltzTraP2 26.3.1"}, "notes": ["A carrier's mass is the harmonic mean over directions.", "The distance to the next band is the least at one k-point, among the states within 0.1 eV of the edge.", "A density-of-states mass gives the effective density of states at 300 K, and can lie under the conductivity mass where a band isn't parabolic.", "Values are capped at 50 mₑ. A heavier mass is only rough, and the interpolation's noise can make it far too light.", "Coordinates of k are in the reciprocal axes of the conventional cell.", "The remaining notes are on the crystal's structure and ground state.", "r²SCAN+rVV10 puts Cu's and Ag's filled d levels too high, so such a compound's gap is typically 0.6 to 1.1 eV too narrow, and can close."], "caution": "Some of these results are doubtful; see the notes after them.", "values": {"electron_mass_mₑ": 16, "electron_masses_by_direction_mₑ": {"at 9° from the normal to the ac plane": 10, "at 6° from c": 19, "at 8° from a": 31}, "electron_mass_within_layers_mₑ": 18, "electron_density_of_states_mass_mₑ": 11, "effective_density_of_conduction_states_at_300_K_per_cm3": 8.9e+20, "conduction_bottom_at": "near k = (−0.16, 0.09, 0.03)", "distance_to_the_next_conduction_band_eV": 0.01, "hole_mass_mₑ": 34, "hole_masses_by_direction_mₑ": {"at 7° from c": 14, "at 4° from the normal to the ac plane": "over 50", "at 11° from a": "over 50"}, "hole_mass_within_layers_mₑ": 37, "hole_density_of_states_mass_mₑ": 14, "effective_density_of_valence_states_at_300_K_per_cm3": 1.3e+21, "valence_top_at": "Γ", "distance_to_the_next_valence_band_eV": 0.1}, "structure": {"cell": {"a": 7.692, "b": 8.94, "c": 10.012, "alpha": 76.92, "beta": 84.91, "gamma": 69.18}, "sites": [["Ag", "2i", 0.1168, 0.1476, 0.3836], ["C", "2i", 0.1497, 0.3203, 0.9664], ["C", "2i", 0.1974, 0.5479, 0.8039], ["C", "2i", 0.2154, 0.181, 0.0679], ["C", "2i", 0.2299, 0.5679, 0.3554], ["C", "2i", 0.2691, 0.4053, 0.9078], ["C", "2i", 0.3985, 0.1253, 0.1136], ["C", "2i", 0.4543, 0.3485, 0.95], ["C", "2i", 0.4576, 0.8903, 0.6124], ["C", "2i", 0.4645, 0.9758, 0.2261], ["C", "2i", 0.4826, 0.7911, 0.9477], ["C", "2i", 0.4839, 0.8594, 0.4688], ["O", "2i", 0.0804, 0.8642, 0.4021], ["O", "2i", 0.1131, 0.2523, 0.691], ["O", "2i", 0.1255, 0.8313, 0.1637], ["N", "2i", 0.1295, 0.665, 0.722], ["N", "2i", 0.4277, 0.0154, 0.3654], ["H", "2i", 0.009, 0.3615, 0.9298], ["H", "2i", 0.126, 0.1108, 0.1092], ["H", "2i", 0.3103, 0.9585, 0.6309], ["H", "2i", 0.3378, 0.8375, 0.9175], ["H", "2i", 0.3701, 0.2106, 0.5493], ["H", "2i", 0.3864, 0.0888, 0.7851], ["H", "2i", 0.3898, 0.8939, 0.2213], ["H", "2i", 0.3981, 0.7898, 0.4558], ["H", "2i", 0.4525, 0.5883, 0.0978], ["H", "2i", 0.5028, 0.2263, 0.3142], ["S", "2i", 0.0612, 0.7765, 0.2998], ["F", "2i", 0.1882, 0.4979, 0.4797], ["F", "2i", 0.2267, 0.4753, 0.2668], ["F", "2i", 0.4049, 0.5665, 0.357]], "relaxed_in": "r²SCAN+rVV10", "starting_structure": "a measured one from the Crystallography Open Database"}, "ground_state": {"method": "r²SCAN+rVV10", "program": "dft", "energy_above_hull_meV_per_atom": 322, "magnetic_order": "none"}, "notes_on_the_results": {"notes": ["The valence band comes within 0.02 eV of its top at a point near k = (−0.16, 0.09, 0.03) too.", "Holes, whose edge lies at Γ: 13.6 mₑ at 7° from c, 110 at 4° from the normal to the ac plane and 140 at 11° from a, with a harmonic mean of 33.5. Within the layers the mass runs from 21.3 mₑ at 10° from [1−11] to 140 at 15° from a, with a harmonic mean of 36.9, or 29.9 with the heavier counted as 50. Their band comes within 0.02 eV of that edge at a point near k = (−0.16, 0.09, 0.03), where the gap counts as direct. Their density-of-states mass, with all bands and valleys, is 14.0 mₑ. At the edge's own wavevector, the next band lies 0.20 eV lower. Among the states within 0.1 eV of the edge, that vertical distance falls to about 0.10 eV.", "The remaining notes are on the crystal's structure and ground state.", "Its volume ends 5% smaller than in the measured structure from which it began. The calculation leaves out thermal and zero-point expansion."], "on_the_method": {"known_error": "We have no test on bands as narrow as its electrons' and holes', whose masses depend strongly on the functional, and whose real carriers often hop as small polarons."}}, "run_times": {"this_property": ["r²SCAN+rVV10 single point with band energies, 5 runs (62 atoms, 18 k-points): from 10 s (bands at 1 k-point) to 1.8 min (bands at 320 k-points) on 16 vCPUs, summing to 4.1 min.", "BoltzTraP2, band interpolation and Boltzmann transport (62 atoms, 4 bands, 221 irreducible k-points): 2 s on 4 vCPUs (AMD EPYC).", "Together these used 66 vCPU-minutes."]}}